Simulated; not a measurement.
{"formula": "HfZr3Ge2", "space_group": "Fmm2", "property": "relaxed structure and formation energy", "method": {"name": "r²SCAN", "program": "dft", "known_error": "On alloys and other crystals with few anions or none in our tests, it missed measured formation enthalpies by 0.05 eV per atom and volumes by 1.5% on average. Its competing phases and elements may have used any of our builds. Put on one zero, their energies agreed within 0.13 meV per atom in nine of ten, but about one magnetic run in fifty ended in another state."}, "notes": ["A learned potential took the relaxation's first steps, and DFT finished it. No distortion of lower symmetry was looked for, except any that an order of spins or orbitals brings, so the crystal may be unstable against one.", "The values with spin–orbit coupling rest on a further run, with no atom moved. All the others leave it out.", "The hull is built from a list of measured and predicted phases of these elements, in the same method. Most of those were relaxed by a learned potential and then loosely by DFT, which in a few left the potential's cell as it was.", "In our tests the cohesive energies of 22 transition metals missed by 0.4 eV per atom on average, and a compound carries its elements' errors in proportion.", "The states at the Fermi level are averaged over about 0.1 eV.", "A label such as Zr1 counts that element's sites, in the structure's order.", "The formation energy is relative to hcp Hf, ω-Zr (lower in r²SCAN than its usual form) and diamond Ge.", "Our list of phases has no other structure of this formula, so none was compared."], "values": {"formation_energy_eV_per_atom": -0.783, "energy_above_hull_meV_per_atom": 2, "cohesive_energy_eV_per_atom": 5.98, "band_gap_eV": 0.0, "states_at_fermi_level_per_eV_per_atom": 0.46, "unenhanced_sommerfeld_coefficient_mJ_per_K2_per_mol_of_atoms": 1.09, "density_g_per_cm3": 8.34, "volume_Å3_per_atom": 19.83, "magnetic_order": "none", "formation_energy_with_spin_orbit_eV_per_atom": -0.783, "band_gap_with_spin_orbit_eV": 0.0, "states_at_fermi_level_with_spin_orbit_per_eV_per_atom": 0.46, "dimensions_of_bonding": 3, "is_polar": true, "nearest_neighbours_Å": {"Ge–Ge": 2.69, "Hf–Ge": 2.84, "Zr–Ge": 2.84}, "neighbours": {"Hf": "4 Ge at 2.84 Å and 11 Zr at 2.95 to 3.56 Å", "Zr1": "4 Ge at 2.84 Å, 3 Hf (1 at 2.95 and 2 at 3.22 Å) and 8 Zr (4 at 3.40 and 4 at 3.55 Å)", "Zr2": "4 Ge (2 at 2.85 and 2 at 2.86 Å), 7 Zr at 2.92 to 3.55 Å and 4 Hf (2 at 3.40, 1 at 3.55 and 1 at 3.56 Å)", "Ge": "2 Ge at 2.69 Å, 6 Zr (2 at 2.84, 2 at 2.85 and 2 at 2.86 Å) and 2 Hf at 2.84 Å"}, "lowest_mixture_of_other_formulas": [{"formula": "Zr2Ge", "space_group": "I4/mcm", "share_of_atoms": 0.75, "formation_energy_eV_per_atom": -0.806, "structure_is_by_analogy": true}, {"formula": "Hf2Ge", "space_group": "I4/mcm", "share_of_atoms": 0.25, "formation_energy_eV_per_atom": -0.718, "structure_is_from": "the Materials Project"}], "energy_above_that_mixture_meV_per_atom": 2}, "structure": {"cell": {"a": 5.379, "b": 9.386, "c": 9.425}, "sites": [["Hf", "4a", 0, 0, 0], ["Zr", "4a", 0, 0, 0.313], ["Zr", "8c", 0, 0.1556, 0.656], ["Ge", "8b", 0.25, 0.25, 0.4064]], "relaxed_in": "r²SCAN", "before_relaxation": {"source": "a calculated one from the Open Quantum Materials Database", "space_group": "Fmm2", "cell": {"a": 5.398, "b": 9.407, "c": 9.44}, "sites": [["Hf", "4a", 0, 0, 0], ["Zr", "4a", 0, 0, 0.3134], ["Zr", "8c", 0, 0.1561, 0.6565], ["Ge", "8b", 0.25, 0.25, 0.4068]]}}, "notes_on_the_results": {"notes": ["The relaxed crystal is itself among the listed phases, one from OQMD.", "No lower state came from starting with parallel spins."]}, "run_times": {"relaxation_and_ground_state": ["The learned potential PET-MAD, first guess at the structure, which DFT may not use (6 atoms): 15 s on 4 vCPUs (AMD EPYC).", "r²SCAN single point, 5 runs (6 atoms): from 8 s (256 k-points, light settings) to 18 s (9×9×9 k-mesh) on 4 vCPUs (AMD EPYC), summing to 74 s.", "r²SCAN relaxation (6 atoms, 7×7×7 k-mesh, 5 steps): 19 s on 4 vCPUs (AMD EPYC).", "r²SCAN relaxation (6 atoms, 9×9×9 k-mesh, 4 steps): 13 s on 16 vCPUs (AMD EPYC).", "r²SCAN single point with band energies (6 atoms, 360 k-points, bands at 280 k-points): 12 s on 16 vCPUs (AMD EPYC).", "r²SCAN single point with density of states (6 atoms, 162 k-points, 1,296-point k-mesh for the density of states): 21 s on 4 vCPUs (AMD EPYC).", "r²SCAN+SOC single point with density of states (6 atoms, 162 k-points, 1,296-point k-mesh for the density of states): 26 s on 16 vCPUs (AMD EPYC).", "Together these used 22 vCPU-minutes."]}}